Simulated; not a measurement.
{"formula": "Ca2FeAuN", "space_group": "P4/mmm", "property": "magnetic ground state among collinear orders", "method": {"name": "r²SCAN", "program": "dft", "known_error": "On metals of V to Ni other than oxides and halides in our tests, it told rightly whether a magnet has a net moment or is an antiferromagnet in 82 of 96, made strong magnets' net moments 14% too large on average, and gave moments to 13 of 22 that have no magnetic order. Its competing phases and elements may have used any of our builds. Put on one zero, their energies agreed within 0.13 meV per atom in nine of ten, but about one magnetic run in fifty ended in another state."}, "notes": ["The moments are spins alone, and a site's is that within a sphere whose radius is about 0.4 of its atom's shortest bond.", "The values with spin–orbit coupling rest on a further run, with no atom moved and the spins started along c. All the others leave it out.", "Plain r²SCAN's moments in the antiferromagnetic metals that we tested were about right where the measured ones are large, but 1 to 2 μB too high where those are about 2 μB or less. Plain r²SCAN also gives moments, small or large, to many metals that have no magnetic order.", "r²SCAN puts the magnetic metals Cr, Fe and Co too low in energy beside many of their compounds, so this crystal's energy above the hull may be too high."], "caution": "Some of these results are doubtful; see the notes after them.", "values": {"magnetic_order": "antiferromagnetic", "kind_of_order_is_decided_in_this_method": true, "net_moment_μB_per_formula_unit": 0.0, "site_moments_μB": {"Fe": [2.26, -2.26]}, "with_spin_orbit": {"sizes_of_spin_moments_μB": {"Fe": 2.26}}, "without_it_on_the_same_k_points": {"sizes_of_spin_moments_μB": {"Fe": 2.25}}, "list_of_orders": [{"order": "the ground state's order (spins opposed in all of the Fe–Fe pairs at 3.72 Å, all at 5.01 Å and none at 7.08 Å)", "energy_meV_per_magnetic_atom": -230}, {"order": "spins opposed in all of the Fe–Fe pairs at 3.72 Å, half at 5.01 Å and half at 7.08 Å", "energy_meV_per_magnetic_atom": -228}, {"order": "spins opposed in all of the Fe–Fe pairs at 3.72 Å, none at 5.01 Å and none at 7.08 Å", "energy_meV_per_magnetic_atom": -228}, {"order": "spins opposed in all of the Fe–Fe pairs at 3.72 Å, 3/4 at 5.01 Å and half at 7.08 Å", "energy_meV_per_magnetic_atom": -227}, {"order": "parallel spins", "energy_meV_per_magnetic_atom": 0}]}, "structure": {"cell": {"a": 5.023, "c": 3.654}, "sites": [["Ca", "2e", 0, 0.5, 0.5], ["Fe", "1a", 0, 0, 0], ["Au", "1c", 0.5, 0.5, 0], ["N", "1b", 0, 0, 0.5]], "relaxed_in": "r²SCAN", "starting_structure": "a calculated one from the Alexandria database"}, "ground_state": {"method": "r²SCAN", "program": "dft", "energy_above_hull_meV_per_atom": 52}, "notes_on_the_results": {"notes": ["By their coarse meshes of k-points, the list's energies can be several meV off.", "Spins are opposed in all of the Fe–Fe pairs at 3.65 Å and in all at 5.02 Å. The spins form alternating (111) layers, 2.5 Å apart. The pairs that N bridges at over 140° are Fe–N–Fe at 3.65 Å (180°), all opposed.", "This is the lowest state found from 11 collinear starts. The list's distances and energies, per Fe, are from rougher runs with fewer k-points, on the structure relaxed from parallel spins. With the two compared states relaxed and with the full k-points, this state lies 251 meV per Fe below parallel spins. The list leaves out further states, from −225 up."]}}